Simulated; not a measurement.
{"formula": "NiPdCu2", "space_group": "Pmmn", "property": "electric field gradients and quadrupole couplings", "method": {"name": "r²SCAN", "program": "our DFT code", "known_error": "In our tests on 74 crystals, none a known magnet or with a U, 83 quadrupole couplings lay typically 10% from the measured ones, but small ones can be far off, and in four salts with nearly degenerate d orbitals Fe's Mössbauer splittings were mostly 1.6 to 3 times too large."}, "notes": ["The gradients are for atoms at rest. Vzz is the tensor's principal value of largest size. A coupling is the size of eQVzz/h, for the isotope's tabulated quadrupole moment Q (Stone, IAEA, INDC(NDS)-0833, 2021).", "The gradient at Pd is what is left of large parts that cancel. In our repeats of gradients over 0.3 × 10²¹ V/m² that passed our other checks, our DFT code's and VASP's sizes differed by over a quarter at 3 of 36 sites of Pd and 12 of 55 of Pt.", "The gradient at Ni is less sure than the known error says. In our repeats of gradients over 0.3 × 10²¹ V/m² that passed our other checks, our DFT code's and VASP's sizes differed by over a quarter at 17 of 48 sites of Ni and 12 of 44 of Ir, against 4% of all others.", "The remaining notes are on the crystal's structure and ground state.", "r²SCAN can give a metal moments that are too large, or that the real one lacks, and can choose the wrong order."], "caution": "Some of these results are doubtful; see the notes after them.", "structure": {"origin_choice": 2, "cell": {"a": 4.235, "b": 5.151, "c": 4.471}, "sites": [["Ni", "2a", 0.25, 0.25, 0.1746], ["Pd", "2b", 0.25, 0.75, 0.1563], ["Cu", "4e", 0.25, 0.0019, 0.6595]], "relaxed_in": "r²SCAN", "starting_structure": "a calculated one from the Open Quantum Materials Database"}, "values": {"sites": {"Ni": {"Vzz_1e21_V_per_m2": 5.55, "asymmetry": 0.65, "isotope": "61Ni", "quadrupole_coupling_size_MHz": 21.7, "highest_NQR_line_MHz": 11.6}, "Pd": {"Vzz_1e21_V_per_m2": 2.79, "asymmetry": 0.5, "isotope": "105Pd", "quadrupole_coupling_size_MHz": 44.4, "highest_NQR_line_MHz": 12.8}, "Cu": {"Vzz_1e21_V_per_m2": 0.58, "asymmetry": 0.14, "isotope": "63Cu", "quadrupole_coupling_size_MHz": 3.07, "highest_NQR_line_MHz": 1.54}}}, "ground_state": {"method": "r²SCAN", "program": "our DFT code", "energy_above_hull_meV_per_atom": 93, "magnetic_order": "antiferromagnetic", "kind_of_order_is_decided_in_this_method": false}, "notes_on_the_results": {"notes": ["At Cu, a coarser mesh of k-points changes the gradient by 5%.", "Among the atoms of Cu, Vzz lies along 2 different directions.", "By Löwdin's projections, Cu's d orbitals hold 9.78 electrons, and dxy + dx²−y² − (dxz + dyz)/2 − dz² is +0.01, with z along the axis of Vzz. These counts move charge from anions to cations, so they compare only between sites with like neighbours, and to about 0.03 electron. A positive imbalance makes Vzz more positive, but uneven p orbitals, which aren't counted, often outweigh it.", "At Ni and Pd, a coarser mesh of k-points may change the gradient by up to a quarter, or by 0.04 × 10²¹ V/m² where it is small.", "The gradients are those of the magnetic state, whose order, uneven filling of the orbitals or slight distortion can give a site a gradient or an asymmetry that the structure's symmetry forbids. Where it makes a site's atoms differ, the largest is given. Vzz runs from +0.46 to +0.58 at Cu. An NQR line leaves out the hyperfine field of that order, which would split it.", "The remaining notes are on the crystal's structure and ground state.", "The magnetic order is undecided, since the lowest states are too close to rank with confidence.", "In its magnetic order, a distortion strains the crystal by up to 0.4% and shifts atoms by up to 0.03 Å, which is averaged out in the structure that is given."]}, "run_times": {"this_property": ["Our DFT code, r²SCAN single point with electric field gradients, 2 runs (16 atoms, spin-polarised): 2.4 min (960 k-points) and 2.8 min (432 k-points) on 16 vCPUs.", "Our DFT code, r²SCAN single point (16 atoms, 432 k-points, spin-polarised): 82 s on 16 vCPUs (AMD EPYC).", "Together these used 1.7 vCPU-hours."]}}